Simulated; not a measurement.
{"material": "amorphous Zr₀.₈Si₀.₂O₂ on 4H-SiC", "family": "amorphous insulators on GaN and silicon carbide", "design": {"channel": "4H-SiC", "host": "Zr", "guest": "Si", "share": 0.2, "nitrogen": 0}, "what": "one cell of amorphous Zr₀.₈Si₀.₂O₂", "formula": "Zr28O70Si7", "method": "Quenched from the melt with the learned potential PET-MAD, which also gave the vibrations, and relaxed with its cell in r²SCAN (our DFT code). The gap with vibrations is from one snapshot, so its difference from the gap at rest is noisy. A gap is at Γ. It passes over one filled level for every 20 anions, and up to as many empty ones that are spread over fewer than ten atoms. The optical permittivity is from r²SCAN in VASP.", "check_against_measurements": {"summary": "Barriers for holes were compared with 18 photoemission values from three groups, mostly of simple oxides on GaN. A change of insulator within one group's values was 0.63 eV off, against 1.03 eV for predicting no change, but among the metal oxides alone it was hardly better than predicting no change. Barriers for electrons failed the same check (1.6 eV off, no better than no change), and oxynitrides, the interface's own dipole and the other properties are unchecked.", "properties": {"barrier for holes": {"bar": "missed, with an error in a change of 0.63 eV, where 0.5 was allowed and predicting no change gives 1.03", "least_change_taken_as_resolved": "0.65 eV"}}, "failed": {"barrier for electrons": "an error in a change of 1.63 eV, against a bar of 0.50 and 1.60 for predicting no change"}}, "known_limit": "Against 12 measured cases on GaN and SiC, ten of this method's conduction edges were within about 0.8 eV, as often high as low. MgO's was about 3 eV too low, and that of an oxide of Al and Ti 1.5 eV too high. So a change in the barrier for electrons between insulators was no better than predicting none.", "caveats": ["By our own rule, a cell is partly crystallised if its cations' strongest Bragg peak is over half a perfect crystal's. Glassy ones have 0.15 to 0.4 of it, and some lie between.", "The hybrid's gaps of these glasses can miss those of real films by about 2 eV either way. Silica's is 9.9 eV against a measured 8.9 (Afanas'ev and Stesmans, 2000), and MgO's barriers on GaN are 2.3 eV for holes and 0.1 for electrons, against a measured 1.2 and 2.8 (Supardan and colleagues, 2019)."], "quench_ps": 13.8, "partly_crystallised": false, "density_g_cm3": 4.665, "optical_permittivity_zz": 4.029, "gap_ev": {"r2scan": 4.486, "hse06": 5.59, "dielectric_dependent_pbe0": 6.344, "dielectric_dependent_pbe0_with_vibrations": 5.968}, "cations": {"Si": {"anions_around": 4.143, "median_bond_angstrom": 1.642}, "Zr": {"anions_around": 6.5, "median_bond_angstrom": 2.132}}, "largest_force_left_ev_angstrom": 0.052, "structure_from_learned_potential": {"lattice_angstrom": [[11.158, 0.0, 0.0], [0.0, 11.158, 0.0], [0.0, 0.0, 11.158]], "sites_fractional": [["O", 0.2071, 0.0073, 0.0608], ["Zr", 0.0293, 0.9911, 0.6102], ["Zr", 0.3498, 0.9562, 0.172], ["O", 0.0741, 0.7476, 0.4018], ["Si", 0.1432, 0.7736, 0.815], ["O", 0.0302, 0.3911, 0.3295], ["O", 0.4121, 0.3619, 0.1407], ["Si", 0.7998, 0.1887, 0.0836], ["O", 0.4152, 0.6337, 0.7573], ["O", 0.7235, 0.5053, 0.7472], ["Zr", 0.8888, 0.7539, 0.4225], ["O", 0.2972, 0.4646, 0.3081], ["O", 0.7938, 0.7482, 0.7672], ["Zr", 0.8272, 0.4324, 0.4042], ["O", 0.1078, 0.5896, 0.1967], ["O", 0.27, 0.6409, 0.4448], ["O", 0.1146, 0.1625, 0.2365], ["O", 0.6752, 0.2861, 0.6833], ["O", 0.8888, 0.55, 0.0272], ["Zr", 0.4138, 0.7042, 0.9425], ["O", 0.8421, 0.0857, 0.1836], ["O", 0.6546, 0.4464, 0.4054], ["Zr", 0.0001, 0.4292, 0.1383], ["O", 0.7798, 0.7385, 0.0418], ["O", 0.0976, 0.8902, 0.7413], ["O", 0.3107, 0.5112, 0.9442], ["O", 0.2062, 0.8595, 0.2362], ["Zr", 0.5144, 0.2678, 0.0195], ["O", 0.4401, 0.8636, 0.0485], ["O", 0.3094, 0.7859, 0.5954], ["O", 0.1752, 0.3755, 0.1213], ["Zr", 0.4124, 0.8727, 0.7085], ["Zr", 0.2558, 0.2696, 0.5957], ["Zr", 0.582, 0.8479, 0.3989], ["O", 0.7477, 0.0517, 0.588], ["O", 0.1808, 0.4567, 0.548], ["O", 0.9771, 0.9119, 0.1168], ["O", 0.5977, 0.1571, 0.8904], ["Zr", 0.0373, 0.2129, 0.4009], ["O", 0.5212, 0.8225, 0.8404], ["Zr", 0.1176, 0.5509, 0.3989], ["O", 0.4083, 0.8778, 0.3461], ["O", 0.9247, 0.2718, 0.1008], ["O", 0.9528, 0.0557, 0.4379], ["O", 0.9312, 0.0897, 0.7347], ["O", 0.763, 0.9178, 0.3452], ["Zr", 0.5514, 0.9827, 0.9348], ["Si", 0.2666, 0.3947, 0.8673], ["O", 0.4578, 0.623, 0.1179], ["O", 0.715, 0.7481, 0.4925], ["Zr", 0.5329, 0.4921, 0.7597], ["Zr", 0.763, 0.6353, 0.8895], ["O", 0.424, 0.0974, 0.041], ["O", 0.2599, 0.7, 0.0643], ["Zr", 0.7882, 0.8941, 0.1554], ["Zr", 0.2394, 0.8298, 0.4249], ["O", 0.1236, 0.3831, 0.8508], ["Zr", 0.2845, 0.5934, 0.6283], ["O", 0.8691, 0.3192, 0.7966], ["O", 0.4589, 0.4964, 0.5737], ["Zr", 0.2728, 0.1023, 0.9101], ["Zr", 0.4811, 0.4733, 0.4038], ["O", 0.0865, 0.146, 0.9354], ["O", 0.9057, 0.8614, 0.5718], ["O", 0.2112, 0.1687, 0.7431], ["Zr", 0.2838, 0.2807, 0.25], ["Zr", 0.7716, 0.0894, 0.4185], ["O", 0.3272, 0.4037, 0.7318], ["O", 0.3892, 0.1507, 0.5392], ["Si", 0.7839, 0.3817, 0.695], ["O", 0.6876, 0.9698, 0.7969], ["O", 0.4589, 0.2911, 0.3722], ["Zr", 0.0319, 0.0845, 0.0966], ["Si", 0.453, 0.1477, 0.4078], ["O", 0.0683, 0.7562, 0.939], ["Si", 0.8159, 0.6182, 0.1436], ["Zr", 0.7479, 0.1401, 0.7823], ["Zr", 0.0331, 0.235, 0.7855], ["O", 0.6761, 0.2563, 0.1073], ["O", 0.2844, 0.8076, 0.8485], ["O", 0.8459, 0.2514, 0.3817], ["O", 0.1743, 0.974, 0.5048], ["Zr", 0.7321, 0.8676, 0.6498], ["O", 0.9324, 0.5827, 0.4487], ["O", 0.5765, 0.0668, 0.396], ["Zr", 0.2891, 0.5284, 0.1298], ["O", 0.6752, 0.5797, 0.1641], ["O", 0.2169, 0.2596, 0.4174], ["O", 0.5294, 0.3853, 0.8914], ["O", 0.5884, 0.6126, 0.9014], ["Si", 0.5659, 0.6634, 0.205], ["O", 0.6176, 0.7996, 0.2174], ["O", 0.5195, 0.6471, 0.3433], ["O", 0.8622, 0.5028, 0.2337], ["O", 0.1503, 0.6531, 0.7327], ["O", 0.3982, 0.0233, 0.8056], ["O", 0.0699, 0.2191, 0.5863], ["O", 0.3222, 0.2742, 0.9325], ["Zr", 0.0996, 0.7641, 0.1162], ["O", 0.8612, 0.4043, 0.5784], ["O", 0.831, 0.132, 0.954], ["O", 0.6673, 0.9779, 0.0663], ["O", 0.8756, 0.7255, 0.2338], ["O", 0.3685, 0.1086, 0.2881], ["O", 0.5511, 0.8782, 0.5842]]}, "structure_after_r2scan": {"lattice_angstrom": [[11.03, 0.232, 0.231], [0.232, 11.33, -0.215], [0.231, -0.215, 11.039]], "sites_fractional": [["O", 0.2161, 0.0217, 0.0736], ["Zr", 0.0165, 0.9671, 0.6259], ["Zr", 0.3498, 0.9646, 0.1839], ["O", 0.073, 0.7462, 0.3714], ["Si", 0.1275, 0.7745, 0.8454], ["O", 0.0308, 0.392, 0.3248], ["O", 0.4282, 0.3674, 0.1511], ["Si", 0.8122, 0.2148, 0.0486], ["O", 0.4075, 0.6377, 0.7672], ["O", 0.7041, 0.477, 0.6687], ["Zr", 0.884, 0.7557, 0.404], ["O", 0.2862, 0.4532, 0.325], ["O", 0.8113, 0.7047, 0.7368], ["Zr", 0.8276, 0.4329, 0.3532], ["O", 0.1224, 0.5756, 0.1952], ["O", 0.2562, 0.6414, 0.4515], ["O", 0.1076, 0.1704, 0.2608], ["O", 0.7447, 0.2425, 0.6288], ["O", 0.8936, 0.549, 0.9944], ["Zr", 0.4023, 0.7118, 0.9526], ["O", 0.8481, 0.0808, 0.0909], ["O", 0.6542, 0.4554, 0.3978], ["Zr", 0.0292, 0.4309, 0.1009], ["O", 0.7774, 0.7437, 0.0353], ["O", 0.067, 0.8821, 0.7725], ["O", 0.3038, 0.5164, 0.9652], ["O", 0.2094, 0.8808, 0.2543], ["Zr", 0.5157, 0.2709, 0.0093], ["O", 0.4374, 0.8683, 0.0526], ["O", 0.2947, 0.7793, 0.6101], ["O", 0.1962, 0.3631, 0.1284], ["Zr", 0.404, 0.8579, 0.7202], ["Zr", 0.2428, 0.287, 0.6143], ["Zr", 0.5868, 0.8788, 0.4066], ["O", 0.737, 0.0144, 0.5984], ["O", 0.1638, 0.4693, 0.5554], ["O", 0.9882, 0.9216, 0.1575], ["O", 0.6007, 0.141, 0.882], ["Zr", 0.0225, 0.2416, 0.4328], ["O", 0.5253, 0.8138, 0.8441], ["Zr", 0.1097, 0.5466, 0.3964], ["O", 0.409, 0.8818, 0.3668], ["O", 0.9325, 0.2804, 0.1006], ["O", 0.9476, 0.0815, 0.4759], ["O", 0.9353, 0.0967, 0.7355], ["O", 0.7706, 0.9382, 0.3351], ["Zr", 0.5548, 0.9745, 0.9424], ["Si", 0.2537, 0.4027, 0.8918], ["O", 0.4902, 0.6185, 0.0769], ["O", 0.7099, 0.7577, 0.4772], ["Zr", 0.53, 0.4926, 0.7507], ["Zr", 0.7985, 0.5692, 0.8333], ["O", 0.4266, 0.1085, 0.0443], ["O", 0.2763, 0.7065, 0.1041], ["Zr", 0.7969, 0.8953, 0.139], ["Zr", 0.242, 0.8225, 0.4306], ["O", 0.1051, 0.3913, 0.9107], ["Zr", 0.2677, 0.5959, 0.6387], ["O", 0.8885, 0.3943, 0.7619], ["O", 0.4396, 0.4909, 0.5763], ["Zr", 0.2716, 0.1138, 0.919], ["Zr", 0.4773, 0.4614, 0.4023], ["O", 0.0799, 0.142, 0.9481], ["O", 0.9056, 0.8436, 0.568], ["O", 0.2016, 0.1889, 0.7632], ["Zr", 0.2758, 0.279, 0.2637], ["Zr", 0.7725, 0.101, 0.4412], ["O", 0.2921, 0.4188, 0.748], ["O", 0.3827, 0.1642, 0.5583], ["Si", 0.8071, 0.3707, 0.6422], ["O", 0.7155, 0.9462, 0.8166], ["O", 0.4603, 0.2865, 0.3803], ["Zr", 0.0388, 0.0885, 0.1196], ["Si", 0.446, 0.1519, 0.4243], ["O", 0.0674, 0.7555, 0.9793], ["Si", 0.8241, 0.6256, 0.1159], ["Zr", 0.7456, 0.1152, 0.7663], ["Zr", 0.0155, 0.2433, 0.8072], ["O", 0.6807, 0.2699, 0.09], ["O", 0.2688, 0.8128, 0.8678], ["O", 0.832, 0.2426, 0.3526], ["O", 0.1653, 0.9589, 0.5245], ["Zr", 0.7261, 0.8381, 0.6602], ["O", 0.9152, 0.5861, 0.4285], ["O", 0.574, 0.0718, 0.4165], ["Zr", 0.3195, 0.5295, 0.1534], ["O", 0.6926, 0.5809, 0.1723], ["O", 0.2078, 0.2626, 0.4356], ["O", 0.5324, 0.368, 0.8628], ["O", 0.6269, 0.5848, 0.8695], ["Si", 0.5661, 0.6544, 0.195], ["O", 0.604, 0.7849, 0.242], ["O", 0.4672, 0.602, 0.2919], ["O", 0.8874, 0.5096, 0.1997], ["O", 0.1363, 0.6535, 0.7602], ["O", 0.3916, 0.0132, 0.8147], ["O", 0.061, 0.2548, 0.6174], ["O", 0.3261, 0.2828, 0.9351], ["Zr", 0.1015, 0.7641, 0.158], ["O", 0.8908, 0.3825, 0.521], ["O", 0.8335, 0.2186, 0.9013], ["O", 0.6476, 0.9736, 0.0882], ["O", 0.8904, 0.7263, 0.213], ["O", 0.3677, 0.1093, 0.3052], ["O", 0.5438, 0.869, 0.5958]]}, "run_times": ["r²SCAN and HSE06 on the channel's crystal in our DFT code (8 atoms): 8 s on 16 vCPUs (Intel Xeon).", "melt, quench and vibrations of the glass with PET-MAD, 6 runs (105 atoms): 1,976 to 2,163 s each on 4 vCPUs (AMD EPYC).", "r²SCAN relaxation of the glass in our DFT code, 6 runs (105 atoms): 172 to 545 s each on 16 vCPUs (AMD EPYC, Intel Xeon).", "levels of the glass in our DFT code, once with HSE06 and twice with dielectric-dependent PBE0, 6 runs (105 atoms): 219 to 463 s each on 16 vCPUs (AMD EPYC, Intel Xeon).", "melt and quench of the insulator on the channel with PET-MAD, 10 runs (270 atoms): 1,200 to 1,370 s each on 16 vCPUs (AMD EPYC).", "r²SCAN relaxation of the stack in our DFT code, 10 runs (366 atoms): 164 to 608 s each on 16 vCPUs (AMD EPYC, Intel Xeon)."]}